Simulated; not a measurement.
{"formula": "C12H12Cu3N8", "space_group": "P-1", "property": "electric field gradients and quadrupole couplings", "method": {"name": "r²SCAN+rVV10", "program": "dft", "known_error": "In our tests on 74 crystals, none a known magnet or with a U, 83 quadrupole couplings lay typically 10% from the measured ones, but small ones can be far off, and in four salts with nearly degenerate d orbitals Fe's Mössbauer splittings were mostly 1.6 to 3 times too large."}, "notes": ["The gradients are for atoms at rest. Vzz is the tensor's principal value of largest size. A coupling is the size of eQVzz/h, for the isotope's tabulated quadrupole moment Q (Stone, IAEA, INDC(NDS)-0833, 2021). A site's number counts its element's sites in the structure's order.", "The gradients are those of the magnetic state, whose order, uneven filling of the orbitals or slight distortion can give a site a gradient or an asymmetry that the structure's symmetry forbids. Where it makes a site's atoms differ, the largest is given. An NQR line leaves out the hyperfine field of that order, which would split it.", "Our tests had no ²H, and no ¹⁴N in a molecule. Where water or a CH₃, NH₃ or NH₄ group turns, a measured coupling is an average, and can be far smaller.", "The remaining notes are on the crystal's structure and ground state.", "Without a U, the gap in r²SCAN+rVV10 of a compound with moments on an open d shell can be several times too narrow.", "r²SCAN+rVV10 can choose the wrong magnetic order, or give one to a crystal that really has none."], "caution": "Some of these results are doubtful; see the notes after them.", "structure": {"cell": {"a": 5.426, "b": 6.462, "c": 10.017, "alpha": 105.51, "beta": 89.34, "gamma": 90.46}, "sites": [["Cu", "1a", 0, 0, 0], ["Cu", "1c", 0, 0.5, 0], ["Cu", "1f", 0.5, 0, 0.5], ["C", "2i", 0.0467, 0.4205, 0.7025], ["C", "2i", 0.0708, 0.6952, 0.4141], ["C", "2i", 0.2195, 0.9525, 0.7384], ["C", "2i", 0.2817, 0.7248, 0.236], ["C", "2i", 0.453, 0.8039, 0.8592], ["C", "2i", 0.435, 0.213, 0.2668], ["N", "2i", 0.0888, 0.5979, 0.1839], ["N", "2i", 0.2336, 0.9105, 0.8622], ["N", "2i", 0.2782, 0.7884, 0.3748], ["N", "2i", 0.4155, 0.8819, 0.6574], ["H", "2i", 0.0234, 0.7146, 0.5213], ["H", "2i", 0.0668, 0.0339, 0.7078], ["H", "2i", 0.217, 0.5101, 0.7127], ["H", "2i", 0.2623, 0.287, 0.3065], ["H", "2i", 0.4238, 0.7703, 0.173], ["H", "2i", 0.4856, 0.253, 0.0551]], "relaxed_in": "r²SCAN+rVV10", "starting_structure": "a measured one from the Crystallography Open Database"}, "values": {"sites": {"Cu1": {"Vzz_1e21_V_per_m2": -14.1, "asymmetry": 0.17, "Vzz_axis": "towards a neighbouring N", "isotope": "63Cu", "quadrupole_coupling_size_MHz": 74.8, "highest_NQR_line_MHz": 37.6}, "Cu2": {"Vzz_1e21_V_per_m2": -13.6, "asymmetry": 0.22, "Vzz_axis": "towards a neighbouring N", "isotope": "63Cu", "quadrupole_coupling_size_MHz": 72.2, "highest_NQR_line_MHz": 36.4}, "Cu3": {"Vzz_1e21_V_per_m2": -1.09, "asymmetry": 0.03, "Vzz_axis": "at 82° to its shortest bond (to N)", "isotope": "63Cu", "quadrupole_coupling_size_MHz": 5.8, "highest_NQR_line_MHz": 2.9}, "C1": {"Vzz_1e21_V_per_m2": -2.2, "asymmetry": 0.15}, "C2": {"Vzz_1e21_V_per_m2": -2.08, "asymmetry": 0.04}, "C3": {"Vzz_1e21_V_per_m2": -1.68, "asymmetry": 0.11}, "C4": {"Vzz_1e21_V_per_m2": -1.54, "asymmetry": 0.12}, "C5": {"Vzz_1e21_V_per_m2": -1.87, "asymmetry": 0.27}, "C6": {"Vzz_1e21_V_per_m2": -2.01, "asymmetry": 0.12}, "N1": {"Vzz_1e21_V_per_m2": -3.41, "asymmetry": 0.95, "isotope": "14N", "quadrupole_coupling_size_MHz": 1.69, "highest_NQR_line_MHz": 1.67}, "N2": {"Vzz_1e21_V_per_m2": -3.59, "asymmetry": 0.88, "isotope": "14N", "quadrupole_coupling_size_MHz": 1.77, "highest_NQR_line_MHz": 1.72}, "N3": {"Vzz_1e21_V_per_m2": -3.67, "asymmetry": 0.79, "isotope": "14N", "quadrupole_coupling_size_MHz": 1.81, "highest_NQR_line_MHz": 1.72}, "N4": {"Vzz_1e21_V_per_m2": -3.82, "asymmetry": 0.83, "isotope": "14N", "quadrupole_coupling_size_MHz": 1.89, "highest_NQR_line_MHz": 1.8}, "H1": {"Vzz_1e21_V_per_m2": 3.02, "asymmetry": 0.09, "isotope": "2H", "quadrupole_coupling_size_MHz": 0.209, "highest_NQR_line_MHz": 0.161}, "H2": {"Vzz_1e21_V_per_m2": 2.96, "asymmetry": 0.1, "isotope": "2H", "quadrupole_coupling_size_MHz": 0.205, "highest_NQR_line_MHz": 0.159}, "H3": {"Vzz_1e21_V_per_m2": 2.91, "asymmetry": 0.09, "isotope": "2H", "quadrupole_coupling_size_MHz": 0.201, "highest_NQR_line_MHz": 0.155}, "H4": {"Vzz_1e21_V_per_m2": 2.96, "asymmetry": 0.09, "isotope": "2H", "quadrupole_coupling_size_MHz": 0.204, "highest_NQR_line_MHz": 0.158}, "H5": {"Vzz_1e21_V_per_m2": 2.95, "asymmetry": 0.11, "isotope": "2H", "quadrupole_coupling_size_MHz": 0.204, "highest_NQR_line_MHz": 0.159}, "H6": {"Vzz_1e21_V_per_m2": 3.03, "asymmetry": 0.09, "isotope": "2H", "quadrupole_coupling_size_MHz": 0.209, "highest_NQR_line_MHz": 0.162}}}, "ground_state": {"method": "r²SCAN+rVV10", "program": "dft", "energy_above_hull_meV_per_atom": 207, "magnetic_order": "ferromagnetic", "kind_of_order_is_decided_in_this_method": false}, "notes_on_the_results": {"notes": ["By Löwdin's projections, Cu1's d orbitals hold 9.69 electrons, and dxy + dx²−y² − (dxz + dyz)/2 − dz² is +0.26, with z along the axis of Vzz; Cu2's d orbitals hold 9.69 electrons, and dxy + dx²−y² − (dxz + dyz)/2 − dz² is +0.27, with z along the axis of Vzz; Cu3's d orbitals hold 9.34 electrons, and dxy + dx²−y² − (dxz + dyz)/2 − dz² is −0.46, with z along the axis of Vzz. These counts move charge from anions to cations, so they compare only between sites with like neighbours, and to about 0.03 electron. A positive imbalance makes Vzz more positive, but uneven p orbitals, which aren't counted, often outweigh it.", "Where the asymmetry is near 1, Vzz's sign and axis say little.", "The remaining notes are on the crystal's structure and ground state.", "Its volume ends 6% smaller than in the measured structure from which it began. The calculation leaves out thermal and zero-point expansion.", "The magnetic order is undecided, since the lowest states are too close to rank with confidence."]}, "run_times": {"this_property": ["r²SCAN+rVV10 single point with electric field gradients (35 atoms, 144 k-points, spin-polarised): 50 s on 16 vCPUs (AMD EPYC).", "r²SCAN+rVV10 single point (35 atoms, 144 k-points, spin-polarised): 70 s on 16 vCPUs (AMD EPYC).", "Together these used 32 vCPU-minutes."]}}